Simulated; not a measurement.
{"stack_from_the_bottom_up": "NiAl(110) | about 10 Å of melt-quenched W2N | NiAl(110)", "subject": "The electrical resistance and the adhesion of a thin melt-quenched film between two conductors, as at the floor of a via in a chip's wiring.", "series": ["Conductors on both sides of about 10 Å of melt-quenched W2N (what changes is the conductor)", "Liners between two crystals of NiAl(110) (what changes is the liner, which is one sheet, a film of about 1 nm, or a few such films)"], "method": {"structure": "Plane-wave PAW r²SCAN in our DFT code, at 0 K, with a smooth cutoff centred on 510 eV and no spin–orbit coupling. The slab has 232 atoms and 93 Å², with vacuum beyond it and a dipole correction. Its crystals share one plane lattice, at which each bulk was relaxed along the normal. Each lead's outer planes keep that bulk's spacing, and the upper ones move as one block. The rest was relaxed with 8 k-points in the plane and 0.2 eV of Gaussian smearing, without spin.", "search": "The film's atoms were placed at random and heated to 5000 K between frozen leads, at a chosen density, on the learned potential PET-MAD-XS. It was cooled at once or within up to 7 ps (with every mass set to 40 u), and then briefly warmed to 700 K with the leads and its thickness free. Of 45 such quenches, PET-MAD picked the lowest that kept both leads whole and were nowhere much ordered, or else the least ordered. r²SCAN relaxed 3, which can order one further, and its lowest is given. So they're small samples of a very fast quench, chosen against order, and neither the film's lowest form nor a deposited film.", "resistance": "Landauer transmission at zero bias between two semi-infinite perfect crystals, from plane-wave PAW DFT in our DFT code, in r²SCAN, PBEsol and LAK (the meta-GGA of Lebeda, Aschebrock and Kümmel), all on one structure. The junction's potential comes from a slab of 392 atoms, with about 15 Å or more of each crystal, k-points that span 38 Å or more, a Gaussian smearing of 0.1 eV and no search for lower electronic states. Each crystal's potential comes from a bulk run of its own. The plane waves fade out smoothly around 510 eV in r²SCAN, 480 eV in PBEsol and 570 eV in LAK. The conductance per area, G, is averaged over the electrons' energies at 300 K, with the atoms at rest, and is summed over 52 inequivalent k-points in r²SCAN, on a fixed mesh of 10×10. With G₁ and G₂ the perfect crystals' ballistic conductances, the specific resistance is 1/G − (1/G₁ + 1/G₂)/2, a formula that takes the arriving electrons' directions to be randomised. 1 fΩ m² is 10⁻¹⁵ Ω m².", "adhesion": "The stack is parted at the weakest rigid cut that was found, which may run through the film, along one of its faces or just inside a lead. The rigid work of separation leaves each half's atoms as they were. The potentials ranked 86 partings, and r²SCAN their best 3. The relaxed work is the same cut's, and is lowered by any energy that the quenched film frees by rearranging, so that cut or another may relax to much less. The whole film is also parted rigidly from each lead, which strips off any of its light atoms that have bonded to that lead, and can leave one with no neighbour. Each half keeps the stack's plane lattice, and for the relaxed work was shaken and relaxed by r²SCAN, with no search for reconstructions. The energies are single points with 20 k-points and 0.15 eV of smearing, extrapolated to none, each with a search for lower electronic states, which tries other magnetic orders in r²SCAN only. PBEsol and RPBE use r²SCAN's structures, scaled evenly to their own mean volume of the two leads."}, "checks_and_errors": {"resistance": "This method missed its lab check. On sharp joins of 27 pairs of elemental metals, the main method differed from the resistances measured in cold, mostly sputtered multilayers by a factor of 1.8 on average, with 16 too high, and several off by over threefold. A magnet counted by a quarter of the sum of its two spins' resistances. Without the 4 pairs that mix most in those samples the mean factor was 1.6. Where two pairs' measurements differ by over 75%, it ordered them rightly 83% of the time. Through a layer of h-BN it was many orders of magnitude under the one measurement, whose transferred sheet may not have been in clean contact. We found no usable measurement for a conducting liner, a residue or a compound's join. As a second code, SIESTA with TBtrans repeated 88 of our smaller junctions in PBEsol, on the same structures and by the same formula. Of those, 53 had a liner or residue, and 81 were drawn at random. It gave no result on 2 more. It hadn't finished 2 more. Our DFT code's whole resistance differed from SIESTA's by a median 1.9%, and by at most 17%.", "adhesion": "Works of adhesion missed our lab check, on 12 similar pairs, nearly all with Cu. Clean cells at 0 K differed from the measurements, most of which were made hot, by 99% of their size on average (10 too high).", "our_tests_of_these_stacks": "In 12 stacks without a quenched film, longer leads with refined k-points moved the resistance by under 4%, but by 9% through graphene, and in eight denser k-points moved the work by under 1%. The other samples show how much the arrangement matters. No wider repeat or slower quench was tried.", "limits": "Each sample is one small periodic patch, whose atoms are at rest. Semilocal functionals can make an oxide or a nitride conduct too well."}, "layers_in_r²SCAN": {"lower NiAl": {"crystal": "CsCl type", "surface_cells": 8, "principal_strains_in_the_plane_percent": [0.0, 0.0], "strain_along_the_normal_percent": 0.0}, "W2N": {"atoms": {"W": 48, "N": 24}, "atoms_per_nm2": 77.6, "range_of_their_heights_A": 8.84}, "upper NiAl": {"crystal": "CsCl type", "surface_cells": 8, "principal_strains_in_the_plane_percent": [0.0, 0.0], "strain_along_the_normal_percent": 0.0, "least_angle_between_its_closest_rows_and_those_of_the_crystal_below_deg": 0}}, "resistance": {"by_method": {"r²SCAN": {"specific_resistance_fOhm_m2": 2.94, "conductance_per_fOhm_m2": 0.2559, "perfect_crystal's_ballistic_conductance_per_fOhm_m2": 1.03, "percent_of_channels_reflected": 75.2, "change_in_the_resistance_on_every_other_k_point_percent": -1.9}, "PBEsol": {"specific_resistance_fOhm_m2": 2.81, "conductance_per_fOhm_m2": 0.2657, "perfect_crystal's_ballistic_conductance_per_fOhm_m2": 1.05, "percent_of_channels_reflected": 74.6, "change_in_the_resistance_on_every_other_k_point_percent": -1.9}, "LAK": {"specific_resistance_fOhm_m2": 3.06, "conductance_per_fOhm_m2": 0.2475, "perfect_crystal's_ballistic_conductance_per_fOhm_m2": 1.02, "percent_of_channels_reflected": 75.8, "change_in_the_resistance_on_every_other_k_point_percent": -1.7}}, "range_across_methods_as_percent_of_their_mean": 8.7, "what_it_adds_to_a_via_of_10_by_10_nm_in_r²SCAN_ohm": 29.4}, "adhesion": {"the weakest cut": {"rigid_work_of_separation_J_m2": {"r²SCAN": 3.12, "PBEsol": 3.33, "RPBE": 2.46}, "relaxed_work_of_separation_J_m2": {"r²SCAN": 1.86, "PBEsol": 2.12, "RPBE": 1.27}, "where": "The cut parts the whole film cleanly from the lower lead.", "work_functions_of_the_relaxed_faces_in_r²SCAN_eV": {"lower half": 4.85, "upper half": 4.75}}, "lower NiAl | W2N": {"rigid_work_of_parting_the_whole_film_from_that_lead_J_m2": {"r²SCAN": 3.12, "PBEsol": 3.33, "RPBE": 2.46}}, "W2N | upper NiAl": {"rigid_work_of_parting_the_whole_film_from_that_lead_J_m2": {"r²SCAN": 4.27, "PBEsol": 4.45, "RPBE": 3.62}}}, "other_samples": [{"r²SCAN_energy_over_the_given_form_J_m2": 0.197, "r²SCAN_specific_resistance_fOhm_m2": 3.21, "r²SCAN_rigid_work_of_separation_J_m2": 3.14, "r²SCAN_relaxed_work_of_separation_J_m2": 2.2, "notes": ["The film is partly ordered.", "The cut parts the whole film cleanly from the upper lead.", "As the halves relaxed, 7 of the film's 72 atoms moved by over 0.5 Å, and the furthest went 1.4 Å."]}, {"r²SCAN_energy_over_the_given_form_J_m2": 0.487, "r²SCAN_specific_resistance_fOhm_m2": 2.77, "r²SCAN_rigid_work_of_separation_J_m2": 3.64, "r²SCAN_relaxed_work_of_separation_J_m2": 3.41, "notes": ["The film is disordered, apart from any layering.", "The cut leaves the film whole, and tears 16 Al + 16 Ni from the upper lead.", "As the halves relaxed, none of the film's 72 atoms moved by over 0.5 Å, and the furthest went 0.2 Å."]}], "with_copper_for_comparison": {"Cu(111) | about 10 Å of melt-quenched W2N | Cu(111)": {"specific_resistance_fOhm_m2": {"r²SCAN": 2.57, "PBEsol": 2.42, "LAK": 2.72}, "rigid_work_of_separation_J_m2": {"r²SCAN": 3.1, "PBEsol": 3.23, "RPBE": 2.22}, "notes": ["The cut leaves the film whole, and tears 14 Cu from the lower lead (whose planes have 14)."]}}, "bonds_and_charges_in_r²SCAN": {"W2N": {"its_atoms": {"W": {"atoms": 48, "mean_bader_charge_e": 0.65}, "N": {"atoms": 24, "mean_bader_charge_e": -1.59}}, "their_neighbours": {"N-N": {"shortest_A": 2.55}, "N-Al": {"shortest_A": 1.87, "within_2.3_A": {"for_each_atom": 0.3, "mean_A": 1.99}}, "N-Ni": {"shortest_A": 1.9, "within_2.41_A": {"for_each_atom": 0.3, "mean_A": 2.03}}, "N-W": {"shortest_A": 1.92, "within_2.59_A": {"for_each_atom": 4.6, "mean_A": 2.12}}, "W-N": {"shortest_A": 1.92, "within_2.59_A": {"for_each_atom": 2.3, "mean_A": 2.12}}, "W-Al": {"shortest_A": 2.64, "within_3.19_A": {"for_each_atom": 0.6, "mean_A": 2.83}}, "W-Ni": {"shortest_A": 2.5, "within_3.3_A": {"for_each_atom": 0.8, "mean_A": 2.82}}, "W-W": {"shortest_A": 2.49, "within_3.48_A": {"for_each_atom": 9.5, "mean_A": 2.94}}}, "the_leads'_atoms_that_it_touches_beyond_that_range": {"Al": {"atoms": 16, "mean_bader_charge_e": 1.9}, "Ni": {"atoms": 16, "mean_bader_charge_e": -1.45}}}, "the leads' deeper relaxed planes": {"lower NiAl": {"Al": {"atoms": 16, "mean_bader_charge_e": 1.93}, "Ni": {"atoms": 16, "mean_bader_charge_e": -1.93}}, "upper NiAl": {"Ni": {"atoms": 16, "mean_bader_charge_e": -1.95}, "Al": {"atoms": 16, "mean_bader_charge_e": 1.92}}}, "net_bader_charge_e_per_nm2": {"lower NiAl": 4.7, "W2N": -7.3, "upper NiAl": 2.6}}, "notes": ["The film is disordered, apart from any layering: in its most ordered slice of 16 heavy atoms, the strongest Bragg peak off the normal has 0.81 of a lattice's amplitude, against 0.70 for random places.", "Of its 24 N atoms, the lower lead bonds to 7 and the upper to 2. So its formula is only what was put in, and its own metal has less N to itself than in bulk W2N.", "As the halves relaxed, 2 of the film's 72 atoms moved by over 0.5 Å, and the furthest went 1.2 Å."], "structure": {"about": "The relaxed slab. Its first 32 atoms and its next 32 are perfect crystal, which the lower and the upper lead continue.", "cell_A": [[9.9204, 0.0, 0.0], [3.3068, 9.353, 0.0], [0.0, 0.0, 42.0]], "atoms_A": [["Al", 9.094, 4.676, 8.525], ["Al", 2.48, 7.015, 8.525], ["Al", 2.48, 0.0, 8.525], ["Al", 5.787, 2.338, 8.525], ["Al", 0.827, 2.338, 8.525], ["Al", 4.133, 4.676, 8.525], ["Al", 7.44, 7.015, 8.525], ["Al", 7.44, 0.0, 8.525], ["Ni", 6.614, 4.676, 8.525], ["Ni", 9.92, 7.015, 8.525], ["Ni", 0.0, 0.0, 8.525], ["Ni", 3.307, 2.338, 8.525], ["Ni", 8.267, 2.338, 8.525], ["Ni", 1.653, 4.676, 8.525], ["Ni", 4.96, 7.015, 8.525], ["Ni", 4.96, 0.0, 8.525], ["Al", 7.44, 3.507, 6.5], ["Al", 10.747, 5.846, 6.5], ["Al", 4.133, 8.184, 6.5], ["Al", 4.133, 1.169, 6.5], ["Al", 9.094, 1.169, 6.5], ["Al", 2.48, 3.507, 6.5], ["Al", 5.787, 5.846, 6.5], ["Al", 9.094, 8.184, 6.5], ["Ni", 4.96, 3.507, 6.5], ["Ni", 8.267, 5.846, 6.5], ["Ni", 11.574, 8.184, 6.5], ["Ni", 1.653, 1.169, 6.5], ["Ni", 6.614, 1.169, 6.5], ["Ni", 9.92, 3.507, 6.5], ["Ni", 3.307, 5.846, 6.5], ["Ni", 6.614, 8.184, 6.5], ["Ni", 8.403, 3.082, 32.802], ["Ni", 5.096, 0.744, 32.802], ["Ni", 5.096, 7.759, 32.802], ["Ni", 11.71, 5.421, 32.802], ["Ni", 6.749, 5.421, 32.802], ["Ni", 3.443, 3.082, 32.802], ["Ni", 10.056, 0.744, 32.802], ["Ni", 10.056, 7.759, 32.802], ["Al", 5.923, 3.082, 32.802], ["Al", 2.616, 0.744, 32.802], ["Al", 12.536, 7.759, 32.802], ["Al", 9.23, 5.421, 32.802], ["Al", 4.269, 5.421, 32.802], ["Al", 10.883, 3.082, 32.802], ["Al", 7.576, 0.744, 32.802], ["Al", 7.576, 7.759, 32.802], ["Ni", 6.749, 1.913, 34.827], ["Ni", 6.749, 8.928, 34.827], ["Ni", 3.443, 6.59, 34.827], ["Ni", 10.056, 4.252, 34.827], ["Ni", 5.096, 4.252, 34.827], ["Ni", 1.789, 1.913, 34.827], ["Ni", 11.71, 8.928, 34.827], ["Ni", 8.403, 6.59, 34.827], ["Al", 4.269, 1.913, 34.827], ["Al", 4.269, 8.928, 34.827], ["Al", 10.883, 6.59, 34.827], ["Al", 7.576, 4.252, 34.827], ["Al", 2.616, 4.252, 34.827], ["Al", 9.23, 1.913, 34.827], ["Al", 9.23, 8.928, 34.827], ["Al", 5.923, 6.59, 34.827], ["Al", 4.036, 8.272, 14.854], ["Al", 4.144, 1.072, 14.441], ["Al", 7.647, 3.559, 14.64], ["Al", 10.657, 5.972, 14.635], ["Al", 5.809, 5.833, 14.568], ["Al", 8.997, 8.147, 14.426], ["Al", 9.14, 1.275, 14.631], ["Al", 2.775, 3.668, 14.773], ["Ni", 11.493, 8.373, 14.707], ["Ni", 1.678, 1.143, 14.354], ["Ni", 5.174, 3.156, 14.855], ["Ni", 8.26, 5.873, 14.344], ["Ni", 3.237, 6.04, 14.553], ["Ni", 6.565, 8.062, 14.769], ["Ni", 6.555, 1.016, 15.008], ["Ni", 10.097, 3.577, 14.372], ["Al", 12.349, 7.102, 12.608], ["Al", 5.8, 9.317, 12.505], ["Al", 5.868, 2.327, 12.667], ["Al", 9.156, 4.69, 12.481], ["Al", 4.203, 4.681, 12.656], ["Al", 7.373, 7.042, 12.512], ["Al", 7.442, 0.06, 12.632], ["Al", 0.896, 2.354, 12.456], ["Ni", 9.9, 7.04, 12.519], ["Ni", 0.006, 0.04, 12.643], ["Ni", 3.344, 2.377, 12.653], ["Ni", 6.675, 4.634, 12.563], ["Ni", 1.75, 4.708, 12.673], ["Ni", 4.88, 7.052, 12.705], ["Ni", 4.965, 0.007, 12.467], ["Ni", 8.36, 2.369, 12.55], ["Al", 10.774, 5.841, 10.55], ["Al", 4.116, 8.181, 10.577], ["Al", 4.131, 1.202, 10.541], ["Al", 7.454, 3.501, 10.534], ["Al", 2.512, 3.523, 10.568], ["Al", 5.771, 5.856, 10.577], ["Al", 9.094, 8.191, 10.511], ["Al", 9.1, 1.155, 10.549], ["Ni", 8.263, 5.849, 10.515], ["Ni", 11.546, 8.185, 10.568], ["Ni", 1.652, 1.161, 10.477], ["Ni", 4.987, 3.517, 10.616], ["Ni", 9.943, 3.505, 10.482], ["Ni", 3.305, 5.847, 10.599], ["Ni", 6.606, 8.193, 10.502], ["Ni", 6.621, 1.177, 10.572], ["Ni", 3.369, 6.559, 26.675], ["Ni", 10.077, 4.186, 26.691], ["Ni", 6.737, 1.806, 26.724], ["Ni", 6.791, 9.015, 26.65], ["Ni", 11.697, 8.934, 26.794], ["Ni", 8.387, 6.627, 26.668], ["Ni", 5.029, 4.301, 26.818], ["Ni", 1.808, 1.89, 26.63], ["Al", 10.828, 6.584, 26.636], ["Al", 7.562, 4.2, 26.916], ["Al", 4.295, 1.984, 26.848], ["Al", 4.214, 8.893, 26.716], ["Al", 9.274, 8.856, 26.591], ["Al", 5.907, 6.603, 26.846], ["Al", 2.559, 4.247, 26.781], ["Al", 9.187, 1.903, 26.484], ["Ni", 11.67, 5.424, 28.742], ["Ni", 8.465, 3.014, 28.768], ["Ni", 5.112, 0.697, 28.726], ["Ni", 5.08, 7.82, 28.763], ["Ni", 10.037, 7.737, 28.691], ["Ni", 6.733, 5.428, 28.806], ["Ni", 3.448, 3.12, 28.801], ["Ni", 10.054, 0.767, 28.705], ["Al", 9.22, 5.407, 28.732], ["Al", 5.937, 3.062, 28.792], ["Al", 2.618, 0.761, 28.724], ["Al", 12.524, 7.751, 28.76], ["Al", 7.568, 7.761, 28.73], ["Al", 4.242, 5.463, 28.796], ["Al", 10.898, 3.062, 28.732], ["Al", 7.576, 0.725, 28.776], ["Ni", 10.062, 4.252, 30.781], ["Ni", 6.765, 1.896, 30.806], ["Ni", 6.757, 8.943, 30.771], ["Ni", 3.42, 6.61, 30.811], ["Ni", 8.397, 6.582, 30.771], ["Ni", 5.097, 4.255, 30.802], ["Ni", 1.808, 1.924, 30.769], ["Ni", 11.701, 8.915, 30.806], ["Al", 7.585, 4.236, 30.778], ["Al", 4.285, 1.907, 30.775], ["Al", 4.265, 8.948, 30.772], ["Al", 10.866, 6.591, 30.769], ["Al", 5.913, 6.608, 30.787], ["Al", 2.609, 4.267, 30.79], ["Al", 9.247, 1.898, 30.783], ["Al", 9.229, 8.913, 30.77], ["W", 9.431, 9.163, 21.923], ["W", 10.248, 5.595, 18.367], ["N", 3.328, 6.37, 23.225], ["W", 6.867, 5.041, 22.308], ["N", 4.77, 1.283, 19.153], ["N", 5.799, 6.736, 21.474], ["W", 12.635, 8.003, 24.569], ["W", 8.455, 4.32, 19.678], ["W", 8.99, 6.625, 20.97], ["N", 7.295, 1.638, 21.236], ["W", 1.333, 1.18, 16.868], ["W", 3.065, 2.28, 22.311], ["W", 5.741, 2.506, 22.309], ["N", 4.96, 9.123, 20.584], ["W", 10.816, 2.884, 24.381], ["N", 3.755, 8.618, 16.915], ["W", 3.703, 8.725, 18.994], ["W", 4.298, 7.952, 22.273], ["W", 9.986, 4.578, 22.384], ["N", 6.476, 0.997, 16.951], ["W", 4.56, 3.308, 19.501], ["N", 6.758, 5.258, 24.328], ["W", 7.61, 5.998, 16.861], ["W", 0.871, 1.389, 21.547], ["N", 6.528, 9.058, 24.77], ["W", 9.682, 7.301, 24.137], ["W", 8.454, 2.544, 22.771], ["N", 5.0, 7.037, 18.74], ["W", 9.719, 8.184, 16.965], ["W", 2.728, 1.121, 19.439], ["N", 5.562, 4.157, 21.039], ["N", 1.393, 2.998, 15.926], ["W", 4.833, 5.29, 17.646], ["W", 7.519, 0.636, 24.48], ["N", 10.542, 6.258, 16.482], ["W", 6.726, 8.635, 21.489], ["N", 6.87, 4.833, 18.383], ["N", 8.218, 7.57, 22.629], ["W", 3.038, 6.021, 19.44], ["W", 8.112, 8.547, 19.167], ["N", 11.123, 8.37, 23.028], ["W", 8.745, 4.88, 24.645], ["W", 6.581, 3.136, 17.133], ["N", 5.912, 4.673, 16.03], ["N", 3.067, 0.351, 15.945], ["W", 3.894, 4.738, 22.034], ["W", 11.752, 5.427, 24.423], ["W", 11.577, 6.522, 21.855], ["W", 8.603, 0.059, 21.466], ["W", 7.092, 7.248, 24.372], ["W", 1.789, 3.912, 20.334], ["W", 4.841, 0.841, 24.453], ["W", 9.482, 3.403, 16.787], ["W", 2.474, 3.687, 17.661], ["N", 8.212, 2.454, 18.292], ["W", 10.86, 8.047, 19.378], ["N", 2.809, 7.724, 20.598], ["W", 3.662, 3.266, 24.585], ["N", 4.434, 0.811, 22.432], ["W", 8.543, 0.561, 17.212], ["W", 4.403, 1.394, 17.159], ["W", 6.63, 6.345, 19.79], ["N", 9.29, 1.617, 24.47], ["W", 1.51, 0.292, 24.093], ["W", 4.761, 5.77, 24.56], ["N", 9.64, 3.069, 20.942], ["W", 10.135, 2.278, 19.033], ["W", 6.192, 8.113, 17.409], ["N", 3.186, 5.104, 16.293], ["W", 2.474, 6.906, 16.959], ["W", 6.351, 3.34, 24.674], ["W", 6.817, 1.257, 19.361]]}, "run_times": ["r²SCAN relaxation of a bulk crystal, in our DFT code (2 atoms): 10 s on 8 vCPUs (AMD EPYC).", "r²SCAN relaxation of the bulk crystals on their common plane lattice, in our DFT code (2 atoms): 12 s on 16 vCPUs (AMD EPYC).", "melting and quenching of the film with the learned potentials PET-MAD-XS and PET-MAD (232 atoms): 1,989 s on 16 vCPUs (AMD EPYC).", "r²SCAN relaxation of the stack, in our DFT code, 3 runs (232 atoms): 47 to 107 s each on one H100.", "r²SCAN relaxation of the stack, in our DFT code, which ended unfinished (232 atoms): 265 s on one H100.", "r²SCAN single point, in our DFT code, 14 runs (152 to 232 atoms): 83 to 156 s each on one H100.", "search for the weakest rigid cut with the learned potentials PET-MAD-XS and PET-MAD, 3 runs (232 atoms): 167 to 216 s each on 16 vCPUs (AMD EPYC, Intel Xeon).", "r²SCAN single point, in our DFT code, 13 runs (48 to 80 atoms): 962 to 2,243 s each on 16 vCPUs (Intel Xeon).", "r²SCAN relaxation of one of the parted halves, in our DFT code, 3 runs (48 to 80 atoms): 62 to 171 s each on 16 vCPUs (AMD EPYC, Intel Xeon).", "PBEsol relaxation of a bulk crystal, in our DFT code (2 atoms): 7 s on 16 vCPUs (AMD EPYC).", "PBEsol single point, in our DFT code, 3 runs (80 atoms): 329 to 540 s each on 16 vCPUs (AMD EPYC, Intel Xeon).", "RPBE relaxation of a bulk crystal, in our DFT code (2 atoms): 10 s on 16 vCPUs (AMD EPYC).", "RPBE single point, in our DFT code, 3 runs (80 atoms): 351 to 2,174 s each on 16 vCPUs (AMD EPYC, Intel Xeon).", "r²SCAN relaxation of one of the parted halves, in our DFT code, 3 runs (152 to 184 atoms): 39 to 59 s each on one H100.", "PBEsol single point, in our DFT code, 4 runs (152 to 232 atoms): 35 to 105 s each on one H100.", "RPBE single point, in our DFT code, 4 runs (152 to 232 atoms): 48 to 74 s each on one H100.", "r²SCAN transmission in our DFT code, 3 runs (392 atoms): 210 to 323 s each on one H100.", "PBEsol transmission in our DFT code (392 atoms): 173 s on one H100.", "LAK transmission in our DFT code (392 atoms): 330 s on one H100.", "r²SCAN single point, in our DFT code, 2 runs (168 to 184 atoms): 1,816 to 2,092 s each on 32 vCPUs (AMD EPYC)."]}